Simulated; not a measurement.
{"formula": "Mo2RuAl", "space_group": "Immm", "property": "electric field gradients and quadrupole couplings", "method": {"name": "r²SCAN", "program": "dft", "known_error": "In our tests on 74 crystals, 83 quadrupole couplings of various elements lay typically 10% from the measured ones, and within 25% four times in five, though small ones can be far off."}, "notes": ["The gradients are for atoms at rest. Vzz is the tensor's principal value of largest size. A coupling is the size of eQVzz/h, for the isotope's tabulated quadrupole moment Q (Stone, IAEA, INDC(NDS)-0833, 2021)."], "caution": "Some of these results are doubtful; see the notes after them.", "structure": {"cell": {"a": 3.115, "b": 4.193, "c": 8.901}, "sites": [["Mo", "4i", 0, 0, 0.2462], ["Ru", "2b", 0, 0.5, 0.5], ["Al", "2d", 0.5, 0, 0.5]], "relaxed_in": "r²SCAN", "starting_structure": "a calculated one from the Alexandria database"}, "values": {"sites": {"Mo": {"Vzz_1e21_V_per_m2": 1.3, "asymmetry": 0.55, "isotope": "95Mo", "quadrupole_coupling_size_MHz": 0.691, "highest_NQR_line_MHz": 0.197}, "Ru": {"Vzz_1e21_V_per_m2": -6.62, "asymmetry": 0.77, "isotope": "101Ru", "quadrupole_coupling_size_MHz": 73.7, "highest_NQR_line_MHz": 20.3}, "Al": {"Vzz_1e21_V_per_m2": -0.65, "asymmetry": 0.99, "isotope": "27Al", "quadrupole_coupling_size_MHz": 2.32, "highest_NQR_line_MHz": 0.614}}}, "ground_state": {"method": "r²SCAN", "program": "dft", "energy_above_hull_meV_per_atom": 65, "magnetic_order": "none"}, "notes_on_the_results": {"notes": ["By Löwdin's projections, Al's p orbital along the axis of Vzz holds 0.81 electrons, and the two across it 0.78 each on average. These counts move charge from anions to cations, so they compare only between sites with like neighbours, and to about 0.03 electron. In our tests an imbalance of under 0.2 electron followed the gradient poorly.", "At Mo and Ru, a coarser mesh of k-points may change the gradient by up to a quarter, or by 0.04 × 10²¹ V/m² where it is small.", "Where the asymmetry is near 1, Vzz's sign and axis say little."]}, "run_times": {"this_property": ["r²SCAN single point with electric field gradients, 2 runs (4 atoms): 12 s (6,561 k-points) and 20 s (17,496 k-points) on 16 vCPUs (AMD EPYC).", "r²SCAN single point (4 atoms, 3,888 k-points): 23 s on 4 vCPUs (AMD EPYC).", "Together these used 10 vCPU-minutes."]}}